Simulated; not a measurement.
{"formula": "GaGeTe", "space_group": "R-3m", "property": "point defect", "of": {"defect": "F on Te's site"}, "method": {"name": "r²SCAN+rVV10 supercell at one k-point, searched from several starting structures in PBEsol, corrected for its size, and set against HSE06's band edges", "program": "VASP 6.6.1, with our DFT code for the band edges and the permittivity, and pydefect 0.10.1 for the correction", "known_error": "Twenty donors' levels were 0.15 eV from measured ones on average, but the seven deeper than 0.1 eV were 0.4 off and the worst 1.4; formation energies were 0.5 eV off for Schottky and Frenkel pairs, nearly all in halides, and a like calculation of neutral oxygen vacancies was 0.8 eV off."}, "notes": ["F₂ is taken as no richer than at 1000 K and 1 bar, and all else is at 0 K.", "The remaining notes are on the crystal's structure and ground state.", "Without spin–orbit coupling, a narrow gap in r²SCAN+rVV10 of a compound of Sb, Te, Hg or Tl can be too wide as well as too narrow."], "caution": "Some of these results are doubtful; see the notes after them.", "values": {"host_band_gap_eV": 0.9, "stable_charges": [1, -1], "further_charges_may_be_stable": true, "transition_levels": [{"charges": "+1/-1", "above_valence_band_eV": 0.1, "below_conduction_band_eV": 0.79}], "formation_energy_with_fermi_level_at_valence_band_top_eV": {"+1": 1.67, "0": 1.81, "-1": 1.88, "-2": 3.39, "-3": 3.99}, "formation_energy_with_fermi_level_in_mid_gap_eV": 1.43, "growth_for_these_energies": {"favours_the_defect": "most", "chemical_potentials_from_elements_at_0_K_eV": {"F": -3.91, "Te": -0.78}, "in_equilibrium_with": ["elemental Ge", "solid GaF₃ from the Materials Project", "solid Ga₂GeTe from Alexandria"]}}, "structure": {"cell": {"a": 4.05, "c": 35.078}, "sites": [["Ga", "6c", 0, 0, 0.2472], ["Ge", "6c", 0, 0, 0.178], ["Te", "6c", 0, 0, 0.3835]], "relaxed_in": "r²SCAN+rVV10", "starting_structure": "a calculated one from the Materials Project"}, "ground_state": {"method": "r²SCAN+rVV10", "program": "our DFT code", "energy_above_hull_meV_per_atom": 0, "magnetic_order": "none"}, "notes_on_the_results": {"notes": ["Charges from +1 to −3 were calculated, in a supercell of 48 atoms whose images lie 10.7 Å apart. There, at one mean-value k-point, away from Γ, VASP relaxed 18 defect structures with PBEsol, and then, with r²SCAN+rVV10, the best at each charge that the defect held. A relaxation stops, often at its first step in the second functional, once it is predicted to gain under 4 meV more in the first or 8 meV in the second, and that gain is counted. One that runs out of steps may have up to 50 meV left. The size correction (after Kumagai and Oba) uses a static permittivity of 8.3 to 12.7 by axis, from our DFT code's perturbation theory with r²SCAN. That functional gives this crystal a direct gap of only 0.55 eV, so the permittivity is a rough one, from a coarse k-mesh that avoids the points of high symmetry.", "Aligned by the mean electrostatic potential, HSE06's valence-band top lies 0.15 eV below r²SCAN+rVV10's, and its conduction-band bottom 0.20 eV above r²SCAN+rVV10's, whose gap is 0.54 eV with the supercell's settings. These values leave out spin–orbit coupling, which narrows the ground state's gap by 0.07 eV. Unless it is said below, a deep level stays put while those edges move, so its depth changes by that edge's shift.", "The level (+1/−1) takes more than one electron at once, but there the charge 0 lies 0.04 eV higher, so near that a negative U isn't shown.", "At a charge of +1, it has 3 Ga at 2.21 to 2.34 Å, where Te had 3 Ga at 2.66 Å, and lies 1.0 Å off the site. At a charge of −1, it has 2 Ga at 1.92 to 2.11 Å, where Te had 3 Ga at 2.66 Å (of which 1 Ga is now 3.07 Å away), and lies 1.1 Å off the site, and one Ga atom has moved 0.9 Å towards the defect's site.", "At a charge of −3 it or the atoms near it can rearrange, but the best such structure that was found misses being stable by 0.32 eV where it comes nearest: it has 1 Ga at 1.84 Å, where Te had 3 Ga at 2.66 Å (of which 2 Ga are now 3.42 to 3.51 Å away), and lies 1.3 Å off the site, and one Ga atom has moved 1.8 Å towards the defect's site.", "At a charge of −2, where it isn't stable, the last carriers may be the band's own, which only so small a cell holds near the defect. The size correction reaches 1.9 eV, so the energy at a charge of −3 is less sure. The level (+1/−1) lies so near the valence-band top that the charge +1 may not be stable. Only the nearest neighbours are listed, so longer bonds may be left out."]}, "run_times": {"this_property": ["Our DFT code, r²SCAN single point, 2 runs (6 atoms): 6 s (64 k-points) and 7 s (338 k-points) on 4 vCPUs (AMD EPYC).", "Our DFT code, r²SCAN single point with band energies, 3 runs (6 atoms): from 7 s (98 k-points, bands at 4 k-points) to 13 s (169 k-points, bands at 88 k-points) on 4 vCPUs (AMD EPYC), summing to 29 s.", "Our DFT code, HSE06 single point with band energies (6 atoms, 100 k-points, bands at 2 k-points): 15 min on 16 vCPUs (AMD EPYC).", "Our DFT code, r²SCAN DFPT permittivity and Born charges with their ground state (6 atoms, 64 k-points): 5.6 min on 4 vCPUs (AMD EPYC).", "Our DFT code, r²SCAN DFPT Γ-point phonons with their ground state (6 atoms, 64 k-points): 9.0 min on 4 vCPUs (AMD EPYC).", "pydefect, finite-size charge corrections, 19 runs: 2 to 3 s each on 4 vCPUs (AMD EPYC), summing to 43 s.", "Its runs, timed or not, include those on the perfect crystal, and any on an element, but not those behind its hull of competing phases."]}}